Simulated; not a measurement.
{"formula": "InAl3(BO3)4", "space_group": "R32", "property": "Seebeck coefficient against doping and temperature", "of": {"carriers": "holes"}, "method": {"name": "Boltzmann equation at a constant relaxation time, on r²SCAN's bands with spin–orbit coupling", "program": "The DFT code and BoltzTraP2 26.3.1", "known_error": "In our only tests with gaps over 1 eV in r²SCAN, on three oxides and TiCoSb, whose gaps reach 2.2 eV, it fell short of all 14 measured coefficients, typically by a third."}, "notes": ["BoltzTraP2 interpolated the bands from 87 k-points that symmetry leaves distinct, and misses further points near the edges by about 1 meV.", "Each mass is that of one parabolic band with as many holes and the same conductivity or Seebeck coefficient.", "While one sign of carrier conducts, the coefficient depends on how the relaxation time changes with energy, and not on its length. The second set of values has scattering in proportion to the density of states, which in doped crystals missed measurements by more, nearly always falling short, and sometimes had the wrong sign.", "Doping only moves the Fermi level in the static crystal's bands, which is crude at 10²¹ per cm³. Phonon drag and polarons are left out, and whether the crystal can be so doped or so heated isn't calculated.", "The remaining notes are on the crystal's structure and ground state.", "The gap in r²SCAN is typically 20 to 30% too narrow, by our tests."], "caution": "Some of these results are doubtful; see the notes after them.", "values": {"net_doping_per_cm3": [1e+18, 1e+19, 1e+20, 1e+21], "seebeck_coefficient_microvolt_per_K": {"300 K": [817, 618, 420, 217], "600 K": [839, 640, 442, 240], "900 K": [872, 673, 475, 276]}, "seebeck_coefficient_with_scattering_by_density_of_states_microvolt_per_K": {"300 K": [853, 654, 456, 258], "600 K": [902, 704, 506, 306], "900 K": [922, 723, 525, 325]}, "seebeck_coefficient_by_axis_microvolt_per_K": {"a": {"300 K": [817, 618, 420, 217], "600 K": [836, 638, 439, 237], "900 K": [865, 666, 468, 268]}, "c": {"300 K": [822, 624, 426, 228], "600 K": [944, 749, 551, 358], "900 K": [1028, 830, 632, 435]}}, "conductivity_over_relaxation_time_1e18_per_ohm_m_s": {"300 K": [0.0027, 0.027, 0.27, 2.6], "600 K": [0.0019, 0.019, 0.19, 1.8], "900 K": [0.0016, 0.016, 0.16, 1.5]}, "conductivity_over_relaxation_time_by_axis_1e18_per_ohm_m_s": {"a": {"300 K": [0.004, 0.04, 0.4, 3.8], "600 K": [0.0027, 0.027, 0.27, 2.6], "900 K": [0.0023, 0.023, 0.23, 2.2]}, "c": {"300 K": [0.00012, 0.0012, 0.012, 0.11], "600 K": [0.00012, 0.0013, 0.013, 0.13], "900 K": [0.0002, 0.002, 0.02, 0.21]}}, "fermi_level_below_the_valence_band_top_eV": {"300 K": [-0.21, -0.15, -0.09, -0.03], "600 K": [-0.44, -0.33, -0.21, -0.08], "900 K": [-0.69, -0.51, -0.33, -0.14]}, "conductivity_mass_in_electron_masses": {"300 K": [10, 10, 10, 11], "600 K": [15, 15, 15, 16], "900 K": [18, 18, 18, 19]}, "seebeck_mass_in_electron_masses": {"300 K": [12, 12, 12, 11], "600 K": [7.2, 7.3, 7.2, 6.7], "900 K": [6.2, 6.2, 6.2, 6.0]}, "highest_power_factor_over_relaxation_time_1e10_W_per_m_K2_s": {"300 K": 12, "600 K": 10, "900 K": 12}, "doping_at_that_power_factor_per_cm3": {"300 K": 1e+21, "600 K": 1e+21, "900 K": 1e+21}, "seebeck_coefficient_at_that_power_factor_microvolt_per_K": {"300 K": 217, "600 K": 240, "900 K": 276}, "gap_of_these_bands_eV": 3.69}, "structure": {"cell": {"a": 9.249, "c": 7.129}, "sites": [["In", "3a", 0, 0, 0], ["Al", "9d", 0.556, 0, 0], ["B", "3b", 0, 0, 0.5], ["B", "9e", 0.446, 0, 0.5], ["O", "9e", 0.5932, 0, 0.5], ["O", "9e", 0.8513, 0, 0.5], ["O", "18f", 0.0324, 0.2145, 0.1828]], "relaxed_in": "r²SCAN", "starting_structure": "a calculated one from the Alexandria database"}, "ground_state": {"method": "r²SCAN", "program": "dft", "energy_above_hull_meV_per_atom": 10, "magnetic_order": "none"}, "notes_on_the_results": {"notes": ["The holes are so heavy that they may hop rather than move in bands, which the calculation assumes.", "The bands have a gap of 3.69 eV, against a gap of 3.69 eV without spin–orbit coupling.", "Within 0.3 eV of their top, the valence bands have maxima at the zone-boundary point k = (0.5, 0, 0.5) (one valley) and at Γ (one valley, 0.21 eV lower). Here k is in the reciprocal axes of the conventional cell. Valleys with a barrier of under 15 meV between them count as one.", "The values without an axis are for grains of all orientations side by side. It can conduct under 5% as well along c as it does at best, so the coefficient there is of little use.", "The highest power factor is sought among the dopings of 10¹⁷ to 10²¹ per cm³ that give the coefficient the carriers' own sign, and leave the Fermi level within 0.5 eV of the gap. At 300, 600 and 900 K it is still rising at one of those limits."]}, "run_times": {"this_property": ["r²SCAN+SOC single point with band energies, 3 runs (20 atoms, 4×4×4 k-mesh): from 12 s (bands at 34 k-points) to 22 s (bands at 77 k-points) on 16 vCPUs (AMD EPYC), summing to 46 s.", "BoltzTraP2, band interpolation and Boltzmann transport (20 atoms, 20 bands, 87 irreducible k-points): 8 s on 4 vCPUs (AMD EPYC).", "BoltzTraP2, band interpolation and search for valleys (20 atoms, 20 bands, 87 irreducible k-points): 3 s on 4 vCPUs (AMD EPYC).", "Together these used 13 vCPU-minutes."]}}